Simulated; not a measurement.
{"formula": "C13H13N3O2", "space_group": "P2_1", "property": "effective masses", "method": {"name": "r²SCAN+rVV10 without spin–orbit coupling or phonons, as the bare bands' conductivity masses, averaged over each edge's carriers at 300 K", "program": "The DFT code and BoltzTraP2 26.3.1"}, "notes": ["A carrier's mass is the harmonic mean over directions.", "The distance to the next band is the least at one k-point, among the states within 0.1 eV of the edge.", "A density-of-states mass gives the effective density of states at 300 K, and can lie under the conductivity mass where a band isn't parabolic.", "Values are capped at 50 mₑ. A heavier mass is only rough, and the interpolation's noise can make it far too light.", "Coordinates of k are in the reciprocal axes of the conventional cell.", "The remaining notes are on the crystal's structure and ground state.", "In a crystal of molecules, the gap in r²SCAN+rVV10 was typically 35 to 45% narrower than by G₀W₀ in our tests."], "caution": "The crystal's structure or ground state is in some doubt; see the notes after the results.", "values": {"electron_mass_mₑ": 3.0, "electron_masses_by_direction_mₑ": {"at 8° from the normal to the ab plane": 2.0, "along b": 2.6, "at 8° from a": 8.4}, "electron_density_of_states_mass_mₑ": 2.8, "effective_density_of_conduction_states_at_300_K_per_cm3": 1.2e+20, "conduction_bottom_at": "Γ", "distance_to_the_next_conduction_band_eV": 0.09, "hole_mass_mₑ": 24, "hole_masses_by_direction_mₑ": {"at 10° from [101]": 15, "along b": 24, "at 2° from [10−1]": "over 50"}, "hole_density_of_states_mass_mₑ": 14, "effective_density_of_valence_states_at_300_K_per_cm3": 1.3e+21, "valence_top_at": "zone-boundary point k = (0.5, 0.5, 0)", "distance_to_the_next_valence_band_eV": 0.0}, "structure": {"cell": {"a": 9.696, "b": 5.532, "c": 11.72, "beta": 108.75}, "sites": [["C", "2a", 0.0178, -0.0485, 0.28], ["C", "2a", -0.0005, 0.0781, 0.6208], ["C", "2a", 0.0743, 0.7916, 0.3748], ["C", "2a", 0.115, 0.4018, 0.8087], ["C", "2a", 0.1312, 0.0275, 0.7093], ["C", "2a", 0.1765, 0.5779, 0.9059], ["C", "2a", 0.1904, 0.1895, 0.8025], ["C", "2a", 0.3315, 0.5, 0.2496], ["C", "2a", 0.3455, 0.1102, 0.1408], ["C", "2a", 0.3988, 0.6666, 0.3384], ["C", "2a", 0.409, 0.2955, 0.2368], ["C", "2a", 0.4505, 0.7655, 0.683], ["C", "2a", 0.4606, 0.1197, 0.5865], ["H", "2a", -0.0207, 0.6775, 0.9188], ["H", "2a", 0.045, 0.4514, 0.4525], ["H", "2a", 0.0749, 0.1183, 0.2762], ["H", "2a", 0.1316, 0.8498, 0.0051], ["H", "2a", 0.1749, 0.8342, 0.446], ["H", "2a", 0.1881, 0.8613, 0.7051], ["H", "2a", 0.2213, 0.5284, 0.1895], ["H", "2a", 0.2924, 0.1485, 0.8722], ["H", "2a", 0.361, 0.7406, 0.014], ["H", "2a", 0.3439, 0.8303, 0.3499], ["H", "2a", 0.3881, 0.5346, 0.9093], ["H", "2a", 0.3888, 0.6051, 0.6899], ["H", "2a", 0.4052, 0.2466, 0.5156], ["O", "2a", 0.2088, 0.0995, 0.0964], ["O", "2a", 0.4334, 0.9752, 0.1115], ["N", "2a", 0.0889, 0.707, 0.9478], ["N", "2a", 0.3186, 0.609, 0.9491], ["N", "2a", 0.3862, 0.9214, 0.5954]], "relaxed_in": "r²SCAN+rVV10", "starting_structure": "a measured one from the Crystallography Open Database"}, "ground_state": {"method": "r²SCAN+rVV10", "program": "dft", "energy_above_hull_meV_per_atom": 164, "magnetic_order": "none"}, "notes_on_the_results": {"notes": ["Holes, whose edge lies at the zone-boundary point k = (0.5, 0.5, 0): 14.9 mₑ at 10° from [101], 24.3 along b and 55 at 2° from [10−1], with a harmonic mean of 23.7. Their density-of-states mass, with all bands and valleys, is 13.8 mₑ. Two bands meet at the edge, to within 5 meV.", "The remaining notes are on the crystal's structure and ground state.", "The crystal's relaxation moved far from the starting structure.", "Its volume ends 8% smaller and its cell's c ends 6% shorter than in the measured structure from which it began. The calculation leaves out thermal and zero-point expansion."], "on_the_method": {"known_error": "We have no test on crystals of molecules or on bands as narrow as its electrons' and holes', whose masses depend strongly on the functional, and whose real carriers often hop as small polarons."}}, "run_times": {"this_property": ["r²SCAN+rVV10 single point with band energies, 6 runs (62 atoms, 18 k-points): from 11 s (bands at 1 k-point) to 4.5 min (bands at 320 k-points) on 16 vCPUs (Intel Xeon), summing to 12 min.", "BoltzTraP2, band interpolation and Boltzmann transport (62 atoms, 10 bands, 282 irreducible k-points): 5 s on 4 vCPUs (AMD EPYC).", "Together these used 3.1 vCPU-hours."]}}